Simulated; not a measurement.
{"formula": "BaSiN2", "space_group": "Cmce", "property": "Seebeck coefficient against doping and temperature", "of": {"carriers": "holes"}, "method": {"name": "Boltzmann equation at a constant relaxation time, on HSE06's bands with spin–orbit coupling, as our own script fitted them to its levels and r²SCAN's", "program": "The DFT code and BoltzTraP2 26.3.1"}, "notes": ["BoltzTraP2 interpolated the bands from 251 k-points that symmetry leaves distinct, and misses further points near the edges by about 3 meV.", "Each mass is that of one parabolic band with as many holes and the same conductivity or Seebeck coefficient.", "The values without an axis are for grains of all orientations side by side.", "While one sign of carrier conducts, the coefficient depends on how the relaxation time changes with energy, and not on its length. The second set of values has scattering in proportion to the density of states, which in doped crystals missed measurements by more, nearly always falling short, and sometimes had the wrong sign.", "Doping only moves the Fermi level in the static crystal's bands, which is crude at 10²¹ per cm³. Phonon drag and polarons are left out, and whether the crystal can be so doped or so heated isn't calculated.", "The remaining notes are on the crystal's structure and ground state.", "The gap in r²SCAN is typically 20 to 30% too narrow, by our tests."], "caution": "Some of these results are doubtful; see the notes after them.", "structure": {"cell": {"a": 5.612, "b": 11.447, "c": 7.594}, "sites": [["Ba", "8f", 0, 0.1639, 0.0639], ["Si", "8f", 0, 0.0487, 0.6402], ["N", "8e", 0.25, 0.4045, 0.25], ["N", "8f", 0, 0.1012, 0.4201]], "relaxed_in": "r²SCAN", "starting_structure": "a measured one from the Crystallography Open Database"}, "values": {"net_doping_per_cm3": [1e+18, 1e+19, 1e+20, 1e+21], "seebeck_coefficient_microvolt_per_K": {"300 K": [528, 334, 171, 82], "600 K": [676, 478, 290, 134], "900 K": [745, 547, 352, 172]}, "seebeck_coefficient_with_scattering_by_density_of_states_microvolt_per_K": {"300 K": [445, 251, 80, 30], "600 K": [562, 365, 177, 56], "900 K": [639, 441, 248, 93]}, "seebeck_coefficient_by_axis_microvolt_per_K": {"a": {"300 K": [547, 353, 194, 94], "600 K": [702, 505, 314, 146], "900 K": [762, 564, 368, 181]}, "b": {"300 K": [526, 332, 175, 107], "600 K": [699, 502, 315, 158], "900 K": [767, 569, 374, 188]}, "c": {"300 K": [509, 313, 140, 37], "600 K": [622, 424, 234, 81], "900 K": [694, 496, 302, 135]}}, "conductivity_over_relaxation_time_1e18_per_ohm_m_s": {"300 K": [0.03, 0.3, 2.7, 18], "600 K": [0.022, 0.22, 2.1, 17], "900 K": [0.017, 0.17, 1.7, 15]}, "conductivity_over_relaxation_time_by_axis_1e18_per_ohm_m_s": {"a": {"300 K": [0.045, 0.44, 4.3, 39], "600 K": [0.04, 0.4, 3.9, 36], "900 K": [0.035, 0.35, 3.5, 32]}, "b": {"300 K": [0.0055, 0.054, 0.48, 3.8], "600 K": [0.0043, 0.043, 0.42, 3.9], "900 K": [0.0039, 0.039, 0.38, 3.6]}, "c": {"300 K": [0.04, 0.4, 3.3, 12], "600 K": [0.021, 0.21, 1.9, 10], "900 K": [0.013, 0.13, 1.2, 8.5]}}, "fermi_level_below_the_valence_band_top_eV": {"300 K": [-0.09, -0.03, 0.05, 0.16], "600 K": [-0.26, -0.14, -0.02, 0.14], "900 K": [-0.46, -0.28, -0.1, 0.11]}, "conductivity_mass_in_electron_masses": {"300 K": [0.94, 0.95, 1.0, 1.5], "600 K": [1.3, 1.3, 1.4, 1.7], "900 K": [1.6, 1.6, 1.7, 1.9]}, "seebeck_mass_in_electron_masses": {"300 K": [1.3, 1.3, 1.6, 2.9], "600 K": [2.0, 2.1, 2.2, 2.6], "900 K": [2.3, 2.3, 2.4, 2.5]}, "highest_power_factor_over_relaxation_time_1e10_W_per_m_K2_s": {"300 K": 13, "600 K": 30, "900 K": 44}, "doping_at_that_power_factor_per_cm3": {"300 K": 7e+20, "600 K": 8e+20, "900 K": 1e+21}, "seebeck_coefficient_at_that_power_factor_microvolt_per_K": {"300 K": 99, "600 K": 146, "900 K": 172}, "with_a_coefficient_of_at_least_100_microvolt_per_K": {"highest_power_factor_over_relaxation_time_1e10_W_per_m_K2_s": {"300 K": 13}, "doping_at_that_power_factor_per_cm3": {"300 K": 7e+20}, "seebeck_coefficient_at_that_power_factor_microvolt_per_K": {"300 K": 100}}, "gap_of_these_bands_eV": 4.12}, "ground_state": {"method": "r²SCAN", "program": "dft", "energy_above_hull_meV_per_atom": 0, "magnetic_order": "none"}, "notes_on_the_results": {"notes": ["The bands are r²SCAN's, corrected by a fit to HSE06's own levels at 38 k-points. Near the edges the fit misses a point that is left out of it by about 6 meV, on average.", "The bands have a gap of 4.12 eV, against a gap of 3.42 eV in r²SCAN with spin–orbit coupling.", "Within 0.3 eV of their top, the valence bands have maxima at the zone-boundary point k = (0, 1, 0) (one valley), at the zone-boundary point k = (0, 0, 0.5) (one valley, shared by 2 bands, 0.12 eV lower) and at Γ (one valley, 0.29 eV lower). Here k is in the reciprocal axes of the conventional cell. Near the conduction band's bottom the fit misses one of HSE06's own levels by 37 meV. Valleys with a barrier of under 15 meV between them count as one.", "The highest power factor is sought among the dopings of 10¹⁷ to 10²¹ per cm³ that give the coefficient the carriers' own sign, and leave the Fermi level within 0.5 eV of the gap. At 900 K it is still rising at one of those limits. At 300 K its coefficient is under 100 μV/K in size, so the carriers' own conduction of heat would leave a poor thermoelectric."], "on_the_method": {"known_error": "In our only tests with gaps over 1 eV in r²SCAN, on three oxides and TiCoSb, whose gaps reach 2.2 eV, it fell short of all 14 measured coefficients, typically by a third."}}, "run_times": {"this_property": ["r²SCAN+SOC single point with band energies, 6 runs (16 atoms, 45 k-points): from 10 s (bands at 8 k-points) to 35 s (bands at 80 k-points) on 16 vCPUs (AMD EPYC), summing to 2.2 min.", "Gaussian-process model of a hybrid's correction to the bands, 3 runs: 2 to 3 s each on 4 vCPUs (AMD EPYC), summing to 7 s.", "HSE06+SOC single point with band energies, 2 runs (16 atoms, 3×3×3 k-mesh, light settings): 2.1 min (bands at 12 k-points) and 2.9 min (bands at 18 k-points) on 16 vCPUs (AMD EPYC).", "BoltzTraP2, band interpolation and Boltzmann transport (16 atoms, 14 bands, 251 irreducible k-points): 8 s on 4 vCPUs (AMD EPYC).", "BoltzTraP2, band interpolation and search for valleys (16 atoms, 14 bands, 251 irreducible k-points): 3 s on 4 vCPUs (AMD EPYC).", "Together these used 1.9 vCPU-hours."]}}